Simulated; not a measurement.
{"formula": "Na3YCl6", "space_group": "P2_1/c", "property": "large polarons", "method": {"name": "r²SCAN+rVV10, by Fröhlich's model and Feynman's solution of it, from the band masses, the Born charges and the vibrations at Γ, with the response to a field in r²SCAN", "program": "dft", "known_error": "In our tests on six simple semiconductors and halides, the electrons' coupling lay within 20% of the value that follows from measurements in five (listed by Devreese, arXiv:cond-mat/0004497) and was half of it in CuCl (whose measured phonon we took from memory), and holes, edges of d or f bands and compounds of Pb, Bi or Po weren't tested."}, "notes": ["Masses are in electron masses, at the polar phonons' energy from each band edge, and α is the Fröhlich coupling. The model leaves out short-range forces, which can trap a carrier whatever its α.", "Here k is in the reciprocal vectors of the cell that is given.", "The remaining notes are on the crystal's structure and ground state.", "The gap of a halide in r²SCAN+rVV10 is typically 25 to 35% too narrow, by our tests."], "caution": "Some of these results are doubtful; see the notes after them.", "structure": {"cell": {"a": 6.705, "b": 7.228, "c": 11.946, "beta": 122.89}, "sites": [["Na", "2a", 0, 0, 0], ["Na", "4e", 0.2081, 0.0877, 0.7419], ["Y", "2d", 0.5, 0, 0.5], ["Cl", "4e", 0.1112, 0.1802, 0.4311], ["Cl", "4e", 0.2514, 0.6915, 0.4204], ["Cl", "4e", 0.4051, 0.063, 0.2575]], "relaxed_in": "r²SCAN+rVV10", "starting_structure": "a measured one from the Crystallography Open Database"}, "values": {"electron_frohlich_coupling": null, "electron_polaron_binding_meV": null, "electron_polaron_mass_m_e": null, "hole_frohlich_coupling": null, "hole_polaron_binding_meV": null, "hole_polaron_mass_m_e": null, "mean_longitudinal_polar_phonon_meV": null}, "ground_state": {"method": "r²SCAN+rVV10", "program": "dft", "energy_above_hull_meV_per_atom": 5, "magnetic_order": "none"}, "notes_on_the_results": {"notes": ["A polar vibration is so soft that the coupling depends on small errors in the forces. The lowest polar one lies at 18 cm⁻¹, and its kinetic energy is 67% Cl, 20% Na and 12% Y. Adding (2.5 meV)² to the square of each vibration's energy changes the coupling by more than our limit of 8%.", "ε∞ is 2.69 and ε₀ is too large to be sure of, and 1/ε∞ − 1/ε₀, as a mean over directions, is 0.304. The longitudinal polar modes that screen most lie between 4 and 39 meV. One mean stands for them only roughly. Of all this, only ε∞ counts as a value.", "Electrons, at the zone-boundary point k = (0.5, 0, 0): the conductivity mass is 2.1, and α uses ⟨√m⟩² = 6.3. Summed over the polar modes, α is 23.19, and with a mean phonon of 18 meV the length √(ħ/2mω) is 5.8 Å. The polaron is bound by 1070 meV, and its mass is 5500. With the band's anisotropy, the coupling is taken to add to the polaron's mass as α = 19.68 would in a round band. By direction and band, the masses run from about 1.9 to 18 or more, so one mass stands for them only roughly. The polaron's binding and mass are unsure, since so strongly coupled a carrier may well trap itself and hop, which a large polaron's model doesn't describe. None of these numbers for the electrons counts as a value, since they rest on that soft vibration, and since in some directions their band turns back short of the energy at which its mass is fitted, which can make the conductivity mass several times too light, and since in r²SCAN+rVV10 another valley at Γ, or a flat stretch of the band, lies within 0.05 eV of their edge, and the model leaves that out.", "Holes, at Γ: the conductivity mass is 1.8, and α uses ⟨√m⟩² = 2.7. Summed over the polar modes, α is 14.13, and with a mean phonon of 19 meV the length √(ħ/2mω) is 8.7 Å. The polaron is bound by 449 meV, and its mass is 17000. With the band's anisotropy, the coupling is taken to add to the polaron's mass as α = 26.52 would in a round band. By direction and band, the masses run from about 0.61 to 8.8 or more, so one mass stands for them only roughly. The polaron's binding and mass are unsure, since so strongly coupled a carrier may well trap itself and hop, which a large polaron's model doesn't describe. None of these numbers for the holes counts as a value, since they rest on that soft vibration.", "The lowest vibration at Γ, at 18 cm⁻¹, is too near zero to tell whether the crystal would distort."]}, "run_times": {"this_property": ["r²SCAN+rVV10 finite-difference Γ-point phonons with their ground state (20 atoms, 24 k-points): 2.1 min on 16 vCPUs (Intel Xeon).", "r²SCAN DFPT permittivity and Born charges with their ground state (20 atoms, 24 k-points, further k-points of its own for the field's response): 14 s on 16 vCPUs (AMD EPYC).", "r²SCAN+rVV10 single point with band energies, 5 runs (20 atoms, 24 k-points): from 9 s (bands at 14 k-points) to 19 s (bands at 30 k-points) on 16 vCPUs, summing to 61 s.", "Together these used 53 vCPU-minutes."]}}